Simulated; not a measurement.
{"formula": "Ti2NbPd8", "space_group": "C2/m", "property": "orbital make-up of the electronic states", "method": {"name": "r²SCAN, with Löwdin's projections of the states", "program": "our DFT code", "known_error": "In our tests on 61 crystals, our DFT code and VASP agreed within 0.05 eV on a centre and 1 point on a share nine times in ten, but another choice of orbitals often changes a share by 10 to 60% of itself, and typically moves a centre by 0.1 eV, or by 0.3 for an early metal's d and 0.7 for a metal's p."}, "notes": ["Our DFT code projects the states on free atoms' orbitals, made orthogonal by Löwdin's method, and our own script averages over energy, so counts and shares are approximate.", "A shell's centre is the mean energy of the middle 80% of its filled states, over all its element's atoms, and its marks are the means around their 10% and 90% points. Its count includes its share of the bonds, so a formally empty shell has one too.", "Energies are from the Fermi level, and states are counted down to −12 eV, or −17 for Ti 3d and Nb 4d. A shell may have gaps between its marks, so its centre is a mean and needn't be a level. Weight in a distant band can pull a mark far out, and the centre too.", "Densities of states are of both spins, and are converged to about 5%, except beside narrow peaks and in dips. Those at the Fermi level are averaged over about 0.1 eV, so beside a steep edge they take in its tail.", "The rest of the states lies in shells that aren't named, such as most elements' outer s, or in no orbital, as between the atoms. Most metals' empty p shells aren't projected on, so their neighbours' counts and shares take in part of that weight."], "structure": {"cell": {"a": 13.976, "b": 3.961, "c": 6.392, "beta": 109.42}, "sites": [["Ti", "4i", 0.2828, 0, 0.3405], ["Nb", "2a", 0, 0, 0], ["Pd", "4i", 0.1054, 0, 0.453], ["Pd", "4i", 0.1787, 0, 0.9138], ["Pd", "4i", 0.3548, 0, 0.8033], ["Pd", "4i", 0.4601, 0, 0.2688]], "relaxed_in": "r²SCAN", "starting_structure": "a calculated one from the Alexandria database"}, "values": {"filled_shells": {"Ti 3d": {"electrons_per_atom": 2.7, "centre_eV": -2.5, "lower_mark_eV": -5.1, "upper_mark_eV": -0.3}, "Nb 4d": {"electrons_per_atom": 4.0, "centre_eV": -2.87, "lower_mark_eV": -5.3, "upper_mark_eV": -0.4}, "Pd 4d": {"electrons_per_atom": 9.2, "centre_eV": -3.41, "lower_mark_eV": -5.2, "upper_mark_eV": -1.5}}, "states_at_the_fermi_level_per_eV_per_atom": 0.47, "mean_states_per_eV_per_atom_in_ranges_from_the_fermi_level": {"−1.5 to 0 eV": 0.7, "−0.3 to 0 eV": 0.49, "0 to 0.3 eV": 0.49, "0 to 1.5 eV": 0.84}, "shares_at_the_fermi_level_percent": {"Ti 3d": 32, "Pd 4d": 29, "Nb 4d": 15, "the rest": 24}, "states_at_the_fermi_level_per_eV_per_atom_of_its_element": {"Ti 3d": 0.83, "Nb 4d": 0.77, "Pd 4d": 0.19}}, "ground_state": {"method": "r²SCAN", "program": "our DFT code", "energy_above_hull_meV_per_atom": 60, "magnetic_order": "none"}, "notes_on_the_results": {"notes": ["Within 1.5 eV of the Fermi level the density of states, per eV and atom and averaged over about 0.1 eV, is highest (1.53) at the upper end of that range. Within 1.5 eV of the Fermi level it is lowest (0.47) at −0.05 eV."]}, "run_times": {"this_property": ["Our DFT code, r²SCAN single point with density of states (11 atoms, 486 k-points, 3,179-point k-mesh for the density of states): 3.1 min on 16 vCPUs (Intel Xeon)."]}}